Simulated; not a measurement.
{"formula": "Fe6Zn2C", "space_group": "P4/mmm", "property": "electric field gradients and quadrupole couplings", "method": {"name": "r²SCAN", "program": "dft", "known_error": "In our tests on 74 crystals, none a known magnet or with a U, 83 quadrupole couplings lay typically 10% from the measured ones, but small ones can be far off, and in four salts with nearly degenerate d orbitals Fe's Mössbauer splittings were mostly 1.6 to 3 times too large."}, "notes": ["The gradients are for atoms at rest. Vzz is the tensor's principal value of largest size. A coupling is the size of eQVzz/h, for the isotope's tabulated quadrupole moment Q (Stone, IAEA, INDC(NDS)-0833, 2021). A site's number counts its element's sites in the structure's order.", "The gradients are those of the magnetic state, whose order, uneven filling of the orbitals or slight distortion can give a site a gradient or an asymmetry that the structure's symmetry forbids. Where it makes a site's atoms differ, the largest is given. An NQR line leaves out the hyperfine field of that order, which would split it.", "The remaining notes are on the crystal's structure and ground state.", "r²SCAN puts the magnetic metals Cr, Fe and Co too low in energy beside many of their compounds, so one that has been made can seem unstable, most of all where that element is among its competing phases.", "r²SCAN can give a metal moments that are too large, or that the real one lacks, and can choose the wrong order."], "caution": "Some of these results are doubtful; see the notes after them.", "structure": {"cell": {"a": 3.878, "c": 6.86}, "sites": [["Fe", "2e", 0, 0.5, 0.5], ["Fe", "2f", 0, 0.5, 0], ["Fe", "2g", 0, 0, 0.2787], ["Zn", "2h", 0.5, 0.5, 0.2532], ["C", "1a", 0, 0, 0]], "relaxed_in": "r²SCAN", "starting_structure": "a calculated one, made by putting other elements into a structure from the Materials Project or the Crystallography Open Database and relaxing it with the learned potential PET-OMat"}, "values": {"sites": {"Fe1": {"Vzz_1e21_V_per_m2": -7.78, "asymmetry": 0.13}, "Fe2": {"Vzz_1e21_V_per_m2": -8.26, "asymmetry": 0.78}, "Fe3": {"Vzz_1e21_V_per_m2": -3.55, "asymmetry": 0.0}, "Zn": {"Vzz_1e21_V_per_m2": 0.39, "asymmetry": 0.0, "Vzz_axis": "along c", "isotope": "67Zn", "quadrupole_coupling_size_MHz": 1.16, "highest_NQR_line_MHz": 0.348}, "C": {"Vzz_1e21_V_per_m2": 0.09, "asymmetry": 0.0}}}, "ground_state": {"method": "r²SCAN", "program": "dft", "energy_above_hull_meV_per_atom": 87, "magnetic_order": "ferromagnetic"}, "notes_on_the_results": {"notes": ["At Fe1, Fe2, Fe3 and C, a coarser mesh of k-points may change the gradient by up to a quarter, or by 0.04 × 10²¹ V/m² where it is small."]}, "run_times": {"this_property": ["r²SCAN single point with electric field gradients, 2 runs (9 atoms, spin-polarised): 47 s (1,728 k-points) and 85 s (3,872 k-points) on 16 vCPUs (AMD EPYC)."]}}